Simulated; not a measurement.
{"formula": "ZnRh2Se4", "space_group": "Fd-3m", "property": "point defect", "of": {"defect": "N on Se's site"}, "method": {"name": "r²SCAN supercell at one k-point, searched from several starting structures in PBEsol, corrected for its size, and set against HSE06's band edges", "program": "VASP 6.6.1, with our DFT code for the band edges and the permittivity, and pydefect 0.10.1 for the correction", "known_error": "Twenty-four acceptors' levels were 0.26 eV from measured ones on average, and mostly too deep; formation energies were 0.5 eV off for Schottky and Frenkel pairs, nearly all in halides, and a like calculation of neutral oxygen vacancies was 0.8 eV off."}, "notes": ["Charges from +1 to −1 were calculated, in a supercell of 56 atoms whose images lie 10.5 Å apart. There, at one mean-value k-point, away from Γ, VASP relaxed nine defect structures with PBEsol, and then, with r²SCAN, the best at each charge that the defect held. A relaxation stops, often at its first step in the second functional, once it is predicted to gain under 4 meV more in the first or 8 meV in the second, and that gain is counted. One that runs out of steps may have up to 50 meV left. The size correction (after Kumagai and Oba) uses a static permittivity of 15.4.", "N₂ is taken as no richer than at 1000 K and 1 bar, and all else is at 0 K."], "caution": "Some of these results are doubtful; see the notes after them.", "values": {"host_band_gap_eV": 1.33, "stable_charges": [1, 0, -1], "transition_levels": [{"charges": "+1/0", "above_valence_band_eV": 0.56, "below_conduction_band_eV": 0.77}, {"charges": "0/-1", "above_valence_band_eV": 0.6, "below_conduction_band_eV": 0.73}], "formation_energy_with_fermi_level_at_valence_band_top_eV": {"+1": 3.18, "0": 3.75, "-1": 4.35}, "formation_energy_with_fermi_level_in_mid_gap_eV": 3.68, "growth_for_these_energies": {"favours_the_defect": "most", "chemical_potentials_from_elements_at_0_K_eV": {"N": -1.03, "Se": -0.76}, "in_equilibrium_with": ["N₂ gas at 1000 K and 1 bar", "solid Rh₂Se₃ from the Materials Project", "solid Rh₃Se₄ (structure by analogy)"]}, "unpaired_electrons": {"+1": 0, "0": 1, "-1": 0}}, "structure": {"origin_choice": 2, "cell": {"a": 10.454}, "sites": [["Zn", "8a", 0.125, 0.125, 0.125], ["Rh", "16d", 0.5, 0.5, 0.5], ["Se", "32e", 0.2623, 0.2623, 0.2623]], "relaxed_in": "r²SCAN", "starting_structure": "a calculated one, made by putting other elements into a structure from the Materials Project or the Crystallography Open Database and relaxing it with the learned potential PET-OMat"}, "ground_state": {"method": "r²SCAN", "program": "our DFT code", "energy_above_hull_meV_per_atom": 5, "magnetic_order": "none"}, "notes_on_the_results": {"notes": ["Aligned by the mean electrostatic potential, HSE06's valence-band top lies 0.40 eV below r²SCAN's, and its conduction-band bottom 0.28 eV above r²SCAN's, whose gap is 0.65 eV with the supercell's settings. Unless it is said below, a deep level stays put while those edges move, so its depth changes by that edge's shift.", "At a charge of −1, it has 1 Zn at 1.95 Å and 3 Rh at 2.18 Å, where Se had 1 Zn at 2.49 Å and 3 Rh at 2.49 Å, and lies 0.3 Å off the site, and one Zn atom has moved 0.8 Å towards the defect's site. At a charge of 0, with one unpaired electron and 52% of the atoms' spin on one N, two Rh and one Se, it has 1 Zn at 1.97 Å and 3 Rh at 2.14 to 2.22 Å, where Se had 1 Zn at 2.49 Å and 3 Rh at 2.49 Å. At a charge of +1, it has 3 Rh at 1.99 Å, where Se had 1 Zn at 2.49 Å and 3 Rh at 2.49 Å (of which 1 Zn is now 3.76 Å away), and lies 0.7 Å off the site.", "These energies put the crystal 5 meV per atom above its competing phases of other formulas, which is within the functional's error, so it is taken as level with them, which narrows the chemical potentials' range or fixes them.", "The following capture's numbers are only for information, and aren't settled, since its level may in truth be shallow. At a charge of 0 the defect can capture an electron from the conduction-band bottom, which frees 0.73 eV. The atoms then move, by 1.9 amu^½ Å in mass-weighted distance, and give 0.12 eV to phonons, so the emission peaks at 0.61 eV. By the forces that set off that motion, the phonons' mean energy is 35 meV, and so the Huang–Rhys factor is 3.4. That makes the band 0.15 eV wide at half its height in the cold, and 0.20 eV at 300 K. The two states' parabolas cross 0.79 eV up, which is the classical barrier to capture without light. Any error in HSE06's gap passes into these energies.", "These further numbers aren't settled. At a charge of 0 the search for a trapped hole found one that is bound by 0.34 eV, but only 16% of it lies on its leading atom. The distortion that traps the hole costs 0.16 eV, so that its light would peak at 0.83 eV.", "The depth of the level (0/−1) is nearly all the valence-band top's move to HSE06's and the size correction, so it may in truth be shallow. The charge 0 is stable by only 0.02 eV, which is within this method's error, so it may not be stable at all. Only the nearest neighbours are listed, so longer bonds may be left out.", "The remaining notes are on the crystal's structure and ground state.", "At its size, the gap in r²SCAN is typically 20 to 40% too narrow, by our tests, and can be under half the real one."]}, "run_times": {"this_property": ["Our DFT code, r²SCAN single point (14 atoms, 3×3×3 k-mesh): 6 s on 4 vCPUs (AMD EPYC).", "Our DFT code, HSE06 single point with band energies (14 atoms, 4×4×4 k-mesh, bands at 3 k-points): 89 s on 16 vCPUs (AMD EPYC).", "Our DFT code, r²SCAN single point with band energies (14 atoms, 4×4×4 k-mesh, bands at 4 k-points): 9 s on 4 vCPUs (Intel Xeon).", "Our DFT code, r²SCAN DFPT Γ-point phonons, permittivity and Born charges with their ground state (14 atoms, 5×5×5 k-mesh, further k-points of its own for the field's response): 72 s on 16 vCPUs (AMD EPYC).", "pydefect, finite-size charge corrections, 13 runs: 2 to 3 s each on 4 vCPUs (AMD EPYC), summing to 29 s.", "Its runs, timed or not, include those on the perfect crystal, and any on an element, but not those behind its hull of competing phases."]}}